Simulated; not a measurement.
{"formula": "RbTl2CuO2", "space_group": "Pnnm", "property": "refractive index and optical absorption", "method": {"name": "r²SCAN+rVV10 by independent particles, moved to HSE06's gap, without excitons, local fields, phonons or spin–orbit coupling", "program": "dft", "known_error": "In our tests on 54 crystals with direct gaps over 1.2 eV, it missed the refractive index measured below the gap by 3% on average, while Abbe numbers were about a quarter too high, and absorption near the edge was often only half the measured."}, "notes": ["The onsets share the error of HSE06's gap. In our tests on 80 compounds of Cu or Ag, HSE06 missed the measured gap by 0.35 eV on average, and was usually too narrow.", "The remaining notes are on the crystal's structure and ground state.", "r²SCAN binds monovalent Cu in oxides too weakly against divalent Cu and the metal, by about 0.1 eV for each Cu atom in our test against measurement. So it makes Cu₂O unstable against CuO and Cu, though the real one is stable.", "r²SCAN+rVV10 puts Cu's and Ag's filled d levels too high, so such a compound's gap is typically 0.8 to 1.5 eV too narrow, and can close."], "caution": "Some of these results are doubtful; see the notes after them.", "structure": {"cell": {"a": 6.607, "b": 12.049, "c": 3.503}, "sites": [["Rb", "2a", 0, 0, 0], ["Tl", "4g", 0.3732, 0.2173, 0], ["Cu", "2c", 0, 0.5, 0], ["O", "4g", 0.2094, 0.5943, 0]], "relaxed_in": "r²SCAN+rVV10", "starting_structure": "a calculated one from the Alexandria database"}, "values": {"refractive_index_at_long_wavelengths": 2.38, "electronic_permittivity": 5.65, "refractive_index_at_589_nm": 2.57, "refractive_index_at_589_nm_by_polarisation": {"along a": 2.28, "along b": 2.61, "along c": 2.79}, "birefringence_at_long_wavelengths": 0.163, "birefringence_at_589_nm": 0.508, "abbe_number": null, "onset_of_direct_absorption_at_1_per_μm_eV": 1.34, "onset_above_band_gap_eV": 0.19, "onset_of_direct_absorption_at_10_per_μm_eV": 2.8, "direct_absorption_at_589_nm_per_μm": 2.2, "efficiency_of_an_ideal_solar_cell_0.5_μm_thick_by_direct_absorption_percent": 25.0}, "ground_state": {"method": "r²SCAN+rVV10", "program": "dft", "energy_above_hull_meV_per_atom": 40, "magnetic_order": "none"}, "notes_on_the_results": {"notes": ["Every transition is moved up by 0.81 eV, which makes the least direct gap 1.33 eV, as in HSE06. The band gap in HSE06 is 1.15 eV, and without phonons nothing is absorbed between the two.", "The transition across r²SCAN+rVV10's least direct gap, at Γ, is weak: its Kane energy 2|p|²/m is 0.28 eV, as a mean over polarisations (0.83 along a, 0.00 along b and 0.00 along c). The first transition at that point whose mean Kane energy is 1 eV or more lies 1.95 eV higher.", "Some polarisation reaches 1 per μm at 1.33 eV, and at 2.16 eV all of them do, a spread of 0.82 eV. By axis, it is first reached at 1.33 eV along a, 1.76 eV along b and 2.16 eV along c.", "Up to 8 eV, the mean ε₂, smoothed by 0.1 eV, has peaks of 0.78 at 1.5 eV, 5.8 at 3.4 eV and 5.3 at 4.2 eV.", "Light of 589 nm lies above the direct gap, so the index there is the real part of a complex one, which we haven't tested and which can change fast with the wavelength. The mean index rises by 0.3304 from 656 to 486 nm, for an Abbe number of 4.8, which doesn't count, since the crystal absorbs at or near those wavelengths.", "Sunlight (AM1.5G) offers 42.5 mA/cm² above the band gap of 1.15 eV, of which a film 500 nm thick on a mirror, with no reflection at its front, absorbs 32.0 by direct transitions. With only the radiative loss of a perfect absorber with that gap, a film's efficiency would be 25.0%. That is as uncertain as the absorption near the edge.", "The shift exceeds the gap that it corrects, so the strength of the absorption near the edge is uncertain. If p, d or f levels of Tl form a band edge, spin–orbit coupling mixes them, which can brighten a weak or forbidden transition, though not one that parity forbids, and can shrink the spread between polarisations."]}, "run_times": {"this_property": ["HSE06 single point with band energies (12 atoms, 64 k-points, bands at 1 k-point): 25 s on 16 vCPUs (Intel Xeon).", "r²SCAN+rVV10 single point with independent-particle optics (12 atoms, 112 k-points, 56-point k-mesh for the optics, 118 bands, k·p interpolation between the k-points): 92 s on 4 vCPUs (Intel Xeon).", "r²SCAN+rVV10 single point with independent-particle optics (12 atoms, 112 k-points, 1 k-point for the optics, 18 empty bands): 48 s on 4 vCPUs (Intel Xeon).", "Together these used 16 vCPU-minutes."]}}